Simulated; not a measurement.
{"formula": "K2H7P3O9", "space_group": "P-1", "property": "surface energy and band edges", "of": {"face": "(0 1 0)", "termination": "H, with KH at 0.93 Å beneath it as cut"}, "method": {"name": "r²SCAN on a slab, with HSE06 for the band edges that are marked so", "program": "dft", "known_error": "In our tests on ten faces, ionisation energies were on average 0.4 eV off in HSE06 and 0.8 in r²SCAN, and up to 1.1 and 1.7 too low (MgO), and seven faces' affinities 0.3 and 0.4 eV off on average, and up to 0.9 and 1.2; the surface energy is untested."}, "notes": ["The cut isn't flat, but goes round some atoms.", "The cut breaks 6.3 K–O (2.71 to 2.84 Å) bonds per nm², for the two new faces together.", "The slab is bare and stoichiometric. A learned potential (PET-OMat) chose its cut and starting positions, from which r²SCAN relaxed it, with its middle held. A reconstruction may have been missed.", "The remaining notes are on the crystal's structure and ground state.", "The gap in r²SCAN is typically 20 to 30% too narrow, by our tests."], "caution": "Some of these results are doubtful; see the notes after them.", "structure": {"cell": {"a": 7.601, "b": 8.504, "c": 8.984, "alpha": 78.63, "beta": 67.39, "gamma": 87.57}, "sites": [["K", "2i", 0.0871, 0.0784, 0.152], ["K", "2i", 0.1842, 0.5972, 0.0971], ["H", "2i", 0.1549, 0.5885, 0.5035], ["H", "2i", 0.202, 0.2554, 0.6355], ["H", "2i", 0.2497, 0.9146, 0.4222], ["H", "2i", 0.3531, 0.2949, 0.2503], ["H", "2i", 0.4243, 0.5186, 0.6628], ["H", "2i", 0.4293, 0.9147, 0.6239], ["H", "2i", 0.4485, 0.8228, 0.2101], ["P", "2i", 0.0337, 0.7189, 0.5158], ["P", "2i", 0.3558, 0.3658, 0.7555], ["P", "2i", 0.4398, 0.8955, 0.7785], ["O", "2i", 0.0035, 0.2406, 0.6408], ["O", "2i", 0.1338, 0.3213, 0.3228], ["O", "2i", 0.1521, 0.8601, 0.5299], ["O", "2i", 0.178, 0.3747, 0.9013], ["O", "2i", 0.2465, 0.9078, 0.9072], ["O", "2i", 0.3362, 0.264, 0.6354], ["O", "2i", 0.401, 0.9895, 0.2388], ["O", "2i", 0.4711, 0.7038, 0.2026], ["O", "2i", 0.4933, 0.2825, 0.1878]], "relaxed_in": "r²SCAN", "starting_structure": "a measured one from the Crystallography Open Database", "slab": {"atoms": 126, "thickness_A": 25.0, "surface_cell": {"a": 7.6, "b": 8.98, "gamma": 112.6}}}, "values": {"surface_energy_J_per_m2": 0.15, "ionisation_energy_eV": 6.66, "electron_affinity_eV": -0.62, "ionisation_energy_hse06_eV": 7.4, "electron_affinity_hse06_eV": -0.94, "tensile_surface_stress_averaged_over_directions_N_per_m": -0.1, "outer_atoms_move_out_from_slab_middle_A": {"H": 0.03}}, "ground_state": {"method": "r²SCAN", "program": "dft", "energy_above_hull_meV_per_atom": 18, "magnetic_order": "none"}, "notes_on_the_results": {"notes": ["The face is weakly bound and r²SCAN lacks long-range dispersion forces, so its surface energy may be too low.", "The slab's lowest empty level lies 0.8 eV below the crystal's conduction band. It isn't counted as a state of the face, since it is bound by under 0.7 eV, if at all, and so probably spreads into the vacuum.", "The gap is wider than any in our tests, so the band edges may be off by more than in those."]}, "run_times": {"this_property": ["The learned potential PET-OMat, first guess at the structure, which DFT may not use (42 atoms): 18 s on 4 vCPUs (AMD EPYC).", "The learned potential PET-OMat, screening and relaxations of candidate slabs, 4 runs: from 4.0 min (at most 128 atoms, 1 face) to 32 min (at most 128 atoms, 13 faces) on 16 vCPUs (AMD EPYC), summing to 55 min.", "r²SCAN relaxation in a fixed cell, 8 runs (cell with vacuum): from 33 s (84 atoms, 6 k-points, 7 steps) to 77 s (126 atoms, 4 k-points, 9 steps) on 16 vCPUs, summing to 7.5 min.", "r²SCAN single point, 15 runs: from 8 s (42 atoms, 3×3×3 k-mesh) to 43 s (126 atoms, 9 k-points, cell with vacuum) on 16 vCPUs, summing to 5.8 min.", "r²SCAN single point with band energies, 6 runs: from 6 s (42 atoms, 12 k-points, bands at 1 k-point) to 96 s (126 atoms, 9 k-points, bands at 20 k-points, cell with vacuum) on 16 vCPUs, summing to 6.0 min.", "HSE06 single point with band energies (42 atoms, 12 k-points, bands at 4 k-points): 27 s on 16 vCPUs (Intel Xeon).", "HSE06 single point, 4 runs (84 atoms, 4 k-points, cell with vacuum): 62 to 97 s each on 16 vCPUs, summing to 5.0 min.", "Together these used 21 vCPU-hours.", "These runs were for 4 cuts of its faces together."]}}